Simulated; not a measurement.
{"formula": "TaCo2", "space_group": "Fd-3m", "property": "surface energy and work function", "of": {"face": "(1 1 0)", "terminations": ["TaCo, with Co at 1.19 Å beneath it as cut", "Co, with TaCo at 1.19 Å beneath it as cut"]}, "method": {"name": "r²SCAN on a slab", "program": "dft", "known_error": "In our r²SCAN tests on four faces of Fe and Ni, work functions were 0.25 to 1.0 eV too low, and Fe's mean surface energy matched measurement; other magnets' are untested."}, "notes": ["The slab was started in the crystal's magnetic order, and no other was tried at the face.", "The surface stress is rough: in our test on one face of a metal, it went from 0.8 to 1.9 N/m with the mesh and the thickness.", "The moments are sizes, for each element's outermost atoms, however deep those lie. Each is within a sphere whose radius is about 0.4 of its atom's shortest bond, so a change in that bond at the face changes the value by that alone.", "The cut breaks 43.4 Ta–Co (2.80 Å), 18.6 Co–Co (2.39 Å) and 6.2 Ta–Ta (2.92 Å) bonds per nm², for the two new faces together.", "The slab's two sides differ, so its energy and stress are their means, and any pair of numbers is in the order of the terminations.", "The slab is bare and stoichiometric. A learned potential (PET-OMat) chose its cut and starting positions, from which r²SCAN relaxed it, with its middle held. A reconstruction may have been missed, and no other thickness was tried.", "The values leave out spin–orbit coupling.", "The remaining notes are on the crystal's structure and ground state.", "A real form can lie above another if it is made at high pressure or temperature. DFT can also misrank two forms, as r²SCAN puts rutile above anatase, and hcp Co above bcc.", "r²SCAN puts the magnetic metals Cr, Fe and Co too low in energy beside many of their compounds, so one that has been made can seem unstable, most of all where that element is among its competing phases.", "r²SCAN can give a metal moments that are too large, or that the real one lacks, and can choose the wrong order."], "caution": "The crystal's structure or ground state is in some doubt; see the notes after the results.", "structure": {"origin_choice": 2, "cell": {"a": 6.754}, "sites": [["Ta", "8a", 0.125, 0.125, 0.125], ["Co", "16d", 0.5, 0.5, 0.5]], "relaxed_in": "r²SCAN", "starting_structure": "a measured one from the Crystallography Open Database", "slab": {"atoms": 30, "thickness_A": 11.9, "surface_cell": {"a": 4.78, "b": 6.75, "gamma": 90.0}}}, "values": {"mean_surface_energy_J_per_m2": 2.92, "work_function_eV": [4.24, 4.58], "mean_tensile_surface_stress_averaged_over_directions_N_per_m": 2.1, "outer_atoms_move_out_from_slab_middle_A": [{"Ta": -0.23, "Co": -0.16}, {"Co": -0.12}], "moment_within_spheres_of_topmost_atoms_μB": [{"Co": 1.59}, {"Co": 1.76}], "their_moment_within_spheres_in_the_crystal_μB": [{"Co": 1.52}, {"Co": 1.52}]}, "ground_state": {"method": "r²SCAN", "program": "dft", "energy_above_hull_meV_per_atom": 34, "magnetic_order": "ferromagnetic"}, "notes_on_the_results": {"notes": ["Another cut of this face gives 2.94 J/m², as the mean of its two sides.", "Another cut of this face gives 2.98 J/m².", "The remaining notes are on the crystal's structure and ground state.", "Another structure of this formula, one built by analogy in space group I4/mmm, lies 12 meV per atom below the crystal."]}, "run_times": {"this_property": ["The learned potential PET-OMat, first guess at the structure, which DFT may not use (6 atoms): 10 s on 4 vCPUs (AMD EPYC).", "The learned potential PET-OMat, screening and relaxations of candidate slabs, 3 runs (at most 96 atoms): from 33 s (1 face) to 2.6 min (7 faces) on 16 vCPUs, summing to 3.8 min.", "r²SCAN relaxation in a fixed cell, 6 runs (spin-polarised, cell with vacuum): from 3.2 min (18 atoms, 64 k-points, 6 steps) to 3.1 h (60 atoms, 24 k-points, 10 steps) on 16 vCPUs, summing to 6.9 h.", "r²SCAN single point, 5 runs (spin-polarised): from 4.0 min (12 atoms, 1,280 k-points) to 24 min (48 atoms, 64 k-points, cell with vacuum) on 16 vCPUs, summing to 53 min.", "r²SCAN single point, 2 runs (6 atoms, spin-polarised): 3.6 min (2,448 k-points) and 4.0 min (2,880 k-points) on 4 vCPUs (AMD EPYC).", "r²SCAN single point, 4 runs (spin-polarised): from 7.2 min (6 atoms, 2,688 k-points) to 44 min (30 atoms, 96 k-points, cell with vacuum) on 32 vCPUs, summing to 1.9 h.", "r²SCAN single point, with its SCF unconverged, 3 runs (spin-polarised): from 12 min (6 atoms, 2,688 k-points) to 41 min (30 atoms, 96 k-points, cell with vacuum) on 16 vCPUs (Intel Xeon), summing to 93 min.", "r²SCAN single point, with its SCF unconverged (60 atoms, 48 k-points, spin-polarised, cell with vacuum): 39 min on 32 vCPUs (AMD EPYC).", "r²SCAN single point, out of memory (60 atoms, 48 k-points, spin-polarised, cell with vacuum): 2 s on 32 vCPUs (Intel Xeon).", "Together these used 232 vCPU-hours.", "These runs were for 6 cuts of its faces together."]}}